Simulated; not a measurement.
{"formula": "Zn2InCr3S8", "space_group": "R-3m", "property": "electronic permittivity and Born charges", "method": {"name": "HSE06 perturbation theory, with the ions held, on the structure from r²SCAN, in its magnetic order", "program": "dft", "known_error": "In our tests of HSE06 on 15 magnetic insulators, beside four in which it gave no value or didn't finish, the electronic permittivity was typically 6% from the measured one, and no crystal's mean error was much over 10%, except in two compounds of Eu, whose values were 20 and 51% too high."}, "notes": ["The indices and the reflectance, at normal incidence, hold well below the gap and above the vibrations, and the polarisability is by Clausius and Mossotti's relation. A single permittivity is a mean over directions, and the single index and the reflectance follow from the mean electronic permittivity. The principal indices are listed lowest first, and the birefringence is their spread.", "Tensors have x along a and y in the plane of a and b, and a Born tensor is that of the atom at its site's listed position, with a row for each direction of the field. An element's sites are numbered in the structure's order.", "The structure's stability wasn't tested in HSE06.", "The remaining notes are on the crystal's structure and ground state.", "r²SCAN can choose the wrong magnetic order, or give one to a crystal that really has none."], "caution": "Some of these results are doubtful; see the notes after them.", "values": {"electronic_permittivity": 7.13, "refractive_index": 2.67, "principal_refractive_indices": [2.621, 2.694, 2.694], "birefringence": 0.073, "reflectance_below_the_gap": 0.207, "electronic_polarisability_Å3_per_formula_unit": 42.2, "electronic_permittivity_tensor": [[7.26, 0, 0], [0, 7.26, 0], [0, 0, 6.87]], "born_charges_e": [{"site": "Zn", "mean": 2.37, "tensor": [[2.21, 0, 0], [0, 2.21, 0], [0, 0, 2.69]]}, {"site": "In", "mean": 3.37, "tensor": [[2.67, 0, 0], [0, 2.67, 0], [0, 0, 4.77]]}, {"site": "Cr", "mean": 2.23, "tensor": [[2.12, 0, 0], [0, 3.1, -0.34], [0, -0.29, 1.47]]}, {"site": "S1", "mean": -1.78, "tensor": [[-1.66, 0, 0], [0, -1.66, 0], [0, 0, -2.02]]}, {"site": "S2", "mean": -1.87, "tensor": [[-1.97, 0.07, 0.37], [0.07, -1.89, -0.21], [0.3, -0.17, -1.75]]}]}, "structure": {"cell": {"a": 7.165, "c": 17.744}, "sites": [["Zn", "6c", 0, 0, 0.3758], ["In", "3a", 0, 0, 0], ["Cr", "9d", 0.5, 0, 0.5], ["S", "6c", 0, 0, 0.2409], ["S", "18h", 0.1593, 0.8407, 0.0922]], "relaxed_in": "r²SCAN", "starting_structure": "a calculated one, made by putting other elements into a structure from the Materials Project or the Crystallography Open Database and relaxing it with the learned potential PET-OMat"}, "ground_state": {"method": "r²SCAN", "program": "dft", "energy_above_hull_meV_per_atom": 22, "magnetic_order": "antiferromagnetic"}, "notes_on_the_results": {"notes": ["Those differ slightly, which adds to the error of any difference between the runs, and can by itself fail a check.", "The field's k-mesh was a little too coarse. So HSE06's response is corrected by half of the change that PBEsol+U shows from that mesh to a converged one, since HSE06's electronic permittivity changed by about that share in our tests. Uncorrected, the mean electronic permittivity is 7.04.", "The remaining notes are on the crystal's structure and ground state.", "Without a U, the gap in r²SCAN of a compound with moments on an open d shell can be several times too narrow."]}, "run_times": {"this_property": ["HSE06 single point (28 atoms, 16 k-points, spin-polarised): 39 s on 16 vCPUs (AMD EPYC).", "HSE06 DFPT permittivity and Born charges with their ground state (28 atoms, 16 k-points, spin-polarised): 23 min on 32 vCPUs (AMD EPYC).", "PBEsol+U single point (28 atoms, 25 k-points, spin-polarised): 16 s on 4 vCPUs (AMD EPYC).", "PBEsol+U single point (28 atoms, 108 k-points, spin-polarised): 13 s on 16 vCPUs (AMD EPYC).", "PBEsol+U single point with band energies, 2 runs (28 atoms, 108 k-points, spin-polarised): 20 s (bands at 27 k-points) and 20 s (bands at 35 k-points) on 16 vCPUs (AMD EPYC).", "PBEsol+U DFPT permittivity and Born charges with their ground state (28 atoms, 16 k-points, spin-polarised): 1.8 min on 16 vCPUs (AMD EPYC).", "PBEsol+U DFPT permittivity and Born charges with their ground state (28 atoms, 49 k-points, further k-points of its own for the field's response, spin-polarised): 71 s on 16 vCPUs (AMD EPYC).", "Together these used 14 vCPU-hours."]}}